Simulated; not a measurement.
{"formula": "CuCrTiS4", "space_group": "P2", "property": "Bader charges", "method": {"name": "r²SCAN, with Bader's analysis of the density", "program": "our DFT code", "known_error": "In our tests on over 100 crystals, our DFT code's and VASP's mean charges of an element differed by 0.01 e in the median, and by about 0.3 e at most, in perchlorates, where our DFT code's match a calculation with all the electrons."}, "notes": ["Sites are numbered by element in the order of the structure's list, and are given only where an element's atoms differ by 0.05 e or more.", "A Bader charge is not an oxidation state: in a salt it's usually smaller, and in an alloy it also counts how the atoms share the space.", "Our own script averages the atoms' charges, and gives any maximum of the density on a bond between two like atoms of a non-metal or metalloid to those atoms.", "The remaining notes are on the crystal's structure and ground state.", "r²SCAN can choose the wrong magnetic order, or give one to a crystal that really has none."], "caution": "The crystal's structure or ground state is in some doubt; see the notes after the results.", "values": {"mean_charges_e": {"Cu": 0.65, "Cr": 1.38, "Ti": 1.85, "S": -0.97}, "charges_of_unlike_sites_e": {"S1": -1.0, "S2": -0.96, "S3": -0.98, "S4": -0.94}, "mean_basin_volumes_Å3": {"Cu": 11.8, "Cr": 9.5, "Ti": 8.8, "S": 22.8}}, "structure": {"cell": {"a": 5.88, "b": 6.97, "c": 5.931, "beta": 95.29}, "sites": [["Cu", "1a", 0, 0, 0], ["Cu", "1a", 0, 0.4775, 0], ["Cr", "1c", 0.5, 1.0545, 0], ["Cr", "1d", 0.5, 0.3154, 0.5], ["Ti", "1c", 0.5, 0.5508, 0], ["Ti", "1d", 0.5, 0.8214, 0.5], ["S", "2e", 0.2598, 0.8091, 0.8153], ["S", "2e", 0.2653, 0.3039, 0.812], ["S", "2e", 0.2643, 0.5599, 0.3147], ["S", "2e", 0.2674, 0.0622, 0.3117]], "relaxed_in": "r²SCAN", "starting_structure": "a calculated one from the Materials Project"}, "ground_state": {"method": "r²SCAN", "program": "our DFT code", "energy_above_hull_meV_per_atom": 88, "magnetic_order": "antiferromagnetic"}, "notes_on_the_results": {"notes": ["The remaining notes are on the crystal's structure and ground state.", "The crystal's relaxation moved far from the starting structure.", "The crystal lies 88 meV per atom above another structure of this formula, one from the Materials Project in space group Imma.", "Without a U, the gap in r²SCAN of a compound with moments on an open d shell can be several times too narrow."]}, "run_times": {"this_property": ["Our DFT code, r²SCAN single point with Bader charges (28 atoms, 80 k-points, spin-polarised): 35 s on 16 vCPUs (AMD EPYC)."]}}